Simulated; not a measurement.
{"formula": "Ca5Ga2As6", "space_group": "Pbam", "property": "electric field gradients and quadrupole couplings", "method": {"name": "r²SCAN", "program": "dft", "known_error": "In our tests on 74 crystals, 83 quadrupole couplings of various elements lay typically 10% from the measured ones, and within 25% four times in five, though small ones can be far off."}, "notes": ["The gradients are for atoms at rest. Vzz is the tensor's principal value of largest size. A coupling is the size of eQVzz/h, for the isotope's tabulated quadrupole moment Q (Stone, IAEA, INDC(NDS)-0833, 2021). A site's number counts its element's sites in the structure's order."], "caution": "Some of these results are doubtful; see the notes after them.", "values": {"sites": {"Ca1": {"Vzz_1e21_V_per_m2": 1.14, "asymmetry": 0.59, "isotope": "43Ca", "quadrupole_coupling_size_MHz": 1.12, "highest_NQR_line_MHz": 0.232}, "Ca2": {"Vzz_1e21_V_per_m2": 0.8, "asymmetry": 0.93, "isotope": "43Ca", "quadrupole_coupling_size_MHz": 0.791, "highest_NQR_line_MHz": 0.154}, "Ca3": {"Vzz_1e21_V_per_m2": 1.82, "asymmetry": 0.42, "isotope": "43Ca", "quadrupole_coupling_size_MHz": 1.8, "highest_NQR_line_MHz": 0.378}, "Ga": {"Vzz_1e21_V_per_m2": 6.23, "asymmetry": 0.05, "isotope": "69Ga", "quadrupole_coupling_size_MHz": 25.8, "highest_NQR_line_MHz": 12.9}, "As1": {"Vzz_1e21_V_per_m2": -19.4, "asymmetry": 0.62, "Vzz_axis": "at 85° to its shortest bond (to Ga)", "isotope": "75As", "quadrupole_coupling_size_MHz": 146, "highest_NQR_line_MHz": 77.5}, "As2": {"Vzz_1e21_V_per_m2": 28.1, "asymmetry": 0.68, "Vzz_axis": "along b (towards a neighbouring As)", "isotope": "75As", "quadrupole_coupling_size_MHz": 211, "highest_NQR_line_MHz": 113}, "As3": {"Vzz_1e21_V_per_m2": 14.8, "asymmetry": 0.33, "Vzz_axis": "towards a neighbouring Ga", "isotope": "75As", "quadrupole_coupling_size_MHz": 111, "highest_NQR_line_MHz": 56.5}}}, "structure": {"cell": {"a": 11.38, "b": 13.171, "c": 4.144}, "sites": [["Ca", "2a", 0, 0, 0], ["Ca", "4g", 0.0888, 0.2518, 0], ["Ca", "4g", 0.175, 0.5145, 0], ["Ga", "4h", 0.1723, 0.7121, 0.5], ["As", "4g", 0.1613, 0.8185, 0], ["As", "4h", 0.019, 0.407, 0.5], ["As", "4h", 0.1561, 0.0976, 0.5]], "relaxed_in": "r²SCAN", "starting_structure": "a measured one from the Crystallography Open Database"}, "ground_state": {"method": "r²SCAN", "program": "dft", "energy_above_hull_meV_per_atom": 0, "magnetic_order": "none"}, "notes_on_the_results": {"notes": ["By Löwdin's projections, As1's p orbital along the axis of Vzz holds 1.51 electrons, and the two across it 1.19 each on average; As2's p orbital along the axis of Vzz holds 0.97 electrons, and the two across it 1.44 each on average; As3's p orbital along the axis of Vzz holds 1.21 electrons, and the two across it 1.46 each on average. These counts move charge from anions to cations, so they compare only between sites with like neighbours, and to about 0.03 electron. In our tests such counts followed large changes of a gradient, but not always those of about 10%.", "Where the asymmetry is near 1, Vzz's sign and axis say little.", "The remaining notes are on the crystal's structure and ground state.", "In r²SCAN, a gap as narrow as this crystal's is often half the real one, or less."]}, "run_times": {"this_property": ["r²SCAN single point with electric field gradients (26 atoms, 72 k-points): 12 s on 16 vCPUs (AMD EPYC).", "r²SCAN single point (26 atoms, 72 k-points): 29 s on 16 vCPUs (AMD EPYC).", "Together these used 11 vCPU-minutes."]}}